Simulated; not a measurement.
{"formula": "Na3Ag3ZnCl8", "space_group": "R-3m", "property": "electric field gradients and quadrupole couplings", "method": {"name": "r²SCAN", "program": "dft", "known_error": "In our tests on 74 crystals, 83 quadrupole couplings of various elements lay typically 10% from the measured ones, and within 25% four times in five, though small ones can be far off."}, "notes": ["The gradients are for atoms at rest. Vzz is the tensor's principal value of largest size. A coupling is the size of eQVzz/h, for the isotope's tabulated quadrupole moment Q (Stone, IAEA, INDC(NDS)-0833, 2021). A site's number counts its element's sites in the structure's order.", "The remaining notes are on the crystal's structure and ground state.", "r²SCAN puts Cu's and Ag's filled d levels too high, so such a compound's gap is typically 1 to 2 eV too narrow, and can close."], "values": {"sites": {"Na": {"Vzz_1e21_V_per_m2": 0.29, "asymmetry": 0.59, "isotope": "23Na", "quadrupole_coupling_size_MHz": 0.741, "highest_NQR_line_MHz": 0.391}, "Ag": {"Vzz_1e21_V_per_m2": 2.03, "asymmetry": 0.63}, "Zn": {"Vzz_1e21_V_per_m2": 0.137, "asymmetry": 0.02, "isotope": "67Zn", "quadrupole_coupling_size_MHz": 0.405, "highest_NQR_line_MHz": 0.121}, "Cl1": {"Vzz_1e21_V_per_m2": -0.103, "asymmetry": 0.01, "Vzz_axis": "along c", "isotope": "35Cl", "quadrupole_coupling_size_MHz": 0.203, "highest_NQR_line_MHz": 0.101}, "Cl2": {"Vzz_1e21_V_per_m2": 3.31, "asymmetry": 0.07, "Vzz_axis": "towards a neighbouring Zn", "isotope": "35Cl", "quadrupole_coupling_size_MHz": 6.54, "highest_NQR_line_MHz": 3.27}}}, "structure": {"cell": {"a": 7.834, "c": 19.205}, "sites": [["Na", "9d", 0.5, 0, 0.5], ["Ag", "9e", 0.5, 0, 0], ["Zn", "3a", 0, 0, 0], ["Cl", "6c", 0, 0, 0.2502], ["Cl", "18h", 0.1504, 0.8496, 0.0745]], "relaxed_in": "r²SCAN", "starting_structure": "a calculated one from the Alexandria database"}, "ground_state": {"method": "r²SCAN", "program": "dft", "energy_above_hull_meV_per_atom": 25, "magnetic_order": "none"}, "notes_on_the_results": {"notes": ["By Löwdin's projections, Cl1's p orbital along the axis of Vzz holds 1.90 electrons, and the two across it 1.90 each on average; Cl2's p orbital along the axis of Vzz holds 1.87 electrons, and the two across it 1.91 each on average. These counts move charge from anions to cations, so they compare only between sites with like neighbours, and to about 0.03 electron. In our tests an imbalance of under 0.2 electron followed the gradient poorly.", "The remaining notes are on the crystal's structure and ground state.", "The crystal's relaxation began in space group C2/m with 15 atoms in the primitive cell, and ended within 0.03 Å of the higher symmetry of space group R-3m."]}, "run_times": {"this_property": ["r²SCAN single point with electric field gradients (15 atoms, 5×5×5 k-mesh): 9 s on 16 vCPUs (Intel Xeon).", "r²SCAN single point (15 atoms, 5×5×5 k-mesh): 18 s on 16 vCPUs (Intel Xeon).", "Together these used 7.2 vCPU-minutes."]}}